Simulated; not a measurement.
{"formula": "ScMgZrZn", "space_group": "P4mm", "property": "orbital make-up of the electronic states", "method": {"name": "r²SCAN, with Löwdin's projections of the states", "program": "our DFT code", "known_error": "In our tests on 61 crystals, our DFT code and VASP agreed within 0.05 eV on a centre and 1 point on a share nine times in ten, but another choice of orbitals often changes a share by 10 to 60% of itself, and typically moves a centre by 0.1 eV, or by 0.3 for an early metal's d and 0.7 for a metal's p."}, "notes": ["Our DFT code projects the states on free atoms' orbitals, made orthogonal by Löwdin's method, and our own script averages over energy, so counts and shares are approximate.", "A shell's centre is the mean energy of the middle 80% of its filled states, over all its element's atoms, and its marks are the means around their 10% and 90% points. Its count includes its share of the bonds, so a formally empty shell has one too.", "In our tests against measurement (in arXiv:1505.05245 and arXiv:2007.11150), r²SCAN put the d states of Zn and Cd 1.6 to 3.2 eV too high.", "Energies are from the Fermi level, and states are counted down to −17 eV. A shell may have gaps between its marks, so its centre is a mean and needn't be a level. Weight in a distant band can pull a mark far out, and the centre too.", "Densities of states are of both spins, and are converged to about 5%, except beside narrow peaks and in dips. Those at the Fermi level are averaged over about 0.1 eV, so beside a steep edge they take in its tail.", "The rest of the states lies in shells that aren't named, such as most elements' outer s, or in no orbital, as between the atoms. Most metals' empty p shells aren't projected on, so their neighbours' counts and shares take in part of that weight.", "The d shell of Sc is wide enough to take in part of the neighbours' states, so its weight in the filled states and at the Fermi level can be too high."], "caution": "The crystal's structure or ground state is in some doubt; see the notes after the results.", "structure": {"cell": {"a": 3.328, "c": 7.406}, "sites": [["Sc", "1a", 0, 0, 0], ["Mg", "1b", 0.5, 0.5, 0.2778], ["Zr", "1a", 0, 0, 0.5519], ["Zn", "1b", 0.5, 0.5, 0.7833]], "relaxed_in": "r²SCAN", "starting_structure": "a calculated one from the Alexandria database"}, "values": {"filled_shells": {"Sc 3d": {"electrons_per_atom": 2.1, "centre_eV": -1.33, "lower_mark_eV": -3.8, "upper_mark_eV": -0.2}, "Zr 4d": {"electrons_per_atom": 3.5, "centre_eV": -1.36, "lower_mark_eV": -3.7, "upper_mark_eV": -0.3}, "Zn 3d": {"electrons_per_atom": 9.9, "centre_eV": -7.23, "lower_mark_eV": -7.4, "upper_mark_eV": -7.1}}, "states_at_the_fermi_level_per_eV_per_atom": 0.51, "mean_states_per_eV_per_atom_in_ranges_from_the_fermi_level": {"−1.5 to 0 eV": 0.81, "−0.3 to 0 eV": 0.75, "0 to 0.3 eV": 0.7, "0 to 1.5 eV": 0.89}, "shares_at_the_fermi_level_percent": {"Zr 4d": 39, "Sc 3d": 35, "the rest": 26}, "states_at_the_fermi_level_per_eV_per_atom_of_its_element": {"Sc 3d": 0.71, "Zr 4d": 0.79, "Zn 3d": 0.008}}, "ground_state": {"method": "r²SCAN", "program": "our DFT code", "energy_above_hull_meV_per_atom": 55, "magnetic_order": "ferromagnetic"}, "notes_on_the_results": {"notes": ["Within 1.5 eV of the Fermi level the density of states, per eV and atom and averaged over about 0.1 eV, is highest (1.30) at the upper end of that range. Within 1.5 eV of the Fermi level it is lowest (0.51) at the Fermi level.", "The remaining notes are on the crystal's structure and ground state.", "DFT often gives a metal weak moments that the real one lacks, so this one's may not be real."]}, "run_times": {"this_property": ["Our DFT code, r²SCAN single point with density of states (4 atoms, 605 k-points, 3,600-point k-mesh for the density of states, spin-polarised): 80 s on 4 vCPUs (AMD EPYC)."]}}